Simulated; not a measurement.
{"formula": "DyMnB4", "space_group": "Pbam", "property": "orbital make-up of the electronic states", "method": {"name": "r²SCAN, with Löwdin's projections of the states", "program": "our DFT code", "known_error": "In our tests on 61 crystals, our DFT code and VASP agreed within 0.05 eV on a centre and 1 point on a share nine times in ten, but another choice of orbitals often changes a share by 10 to 60% of itself, and typically moves a centre by 0.1 eV, or by 0.3 for an early metal's d and 0.7 for a metal's p."}, "notes": ["Our DFT code projects the states on free atoms' orbitals, made orthogonal by Löwdin's method, and our own script averages over energy, so counts and shares are approximate.", "A shell's centre is the mean energy of the middle 80% of its filled states, over all its element's atoms, and its marks are the means around their 10% and 90% points. Its count includes its share of the bonds, so a formally empty shell has one too.", "Energies are from the Fermi level, and states are counted down to −12 eV, or −17 for Dy 5d and B 2p. A shell may have gaps between its marks, so its centre is a mean and needn't be a level. Weight in a distant band can pull a mark far out, and the centre too.", "Densities of states are of both spins, and are converged to about 5%, except beside narrow peaks and in dips. Those at the Fermi level are averaged over about 0.1 eV, so beside a steep edge they take in its tail.", "The rest of the states lies in shells that aren't named, such as most elements' outer s, or in no orbital, as between the atoms. Most metals' empty p shells aren't projected on, so their neighbours' counts and shares take in part of that weight.", "The d shell of Dy is wide enough to take in part of the neighbours' states, so its weight in the filled states and at the Fermi level can be too high.", "The remaining notes are on the crystal's structure and ground state.", "Dy is calculated as trivalent, with its 4f electrons held in the core, so their moment and levels are left out. Its PAW file is pslibrary's, regenerated with an added f projector that was set by agreement with VASP.", "r²SCAN can give a metal moments that are too large, or that the real one lacks, and can choose the wrong order."], "structure": {"cell": {"a": 5.936, "b": 11.504, "c": 3.4}, "sites": [["Dy", "4g", 0.127, 0.1507, 0], ["Mn", "4g", 0.1328, 0.4138, 0], ["B", "4h", 0.0236, 0.691, 0.5], ["B", "4h", 0.1123, 0.5466, 0.5], ["B", "4h", 0.1373, 0.9677, 0.5], ["B", "4h", 0.2157, 0.8149, 0.5]], "relaxed_in": "r²SCAN", "starting_structure": "a calculated one from the Materials Project"}, "values": {"filled_shells": {"Dy 5d": {"electrons_per_atom": 2.1, "centre_eV": -4.19, "lower_mark_eV": -9.8, "upper_mark_eV": -1.0}, "Mn 3d": {"electrons_per_atom": 5.6, "centre_eV": -2.72, "lower_mark_eV": -5.5, "upper_mark_eV": -0.7}, "B 2p": {"electrons_per_atom": 2.5, "centre_eV": -4.54, "lower_mark_eV": -9.4, "upper_mark_eV": -1.9}}, "states_at_the_fermi_level_per_eV_per_atom": 0.25, "mean_states_per_eV_per_atom_in_ranges_from_the_fermi_level": {"−1.5 to 0 eV": 0.26, "−0.3 to 0 eV": 0.27, "0 to 0.3 eV": 0.24, "0 to 1.5 eV": 0.34}, "shares_at_the_fermi_level_percent": {"Mn 3d": 53, "B 2p": 28, "Dy 5d": 14, "the rest": 4}, "states_at_the_fermi_level_per_eV_per_atom_of_its_element": {"Dy 5d": 0.22, "Mn 3d": 0.81, "B 2p": 0.11}}, "ground_state": {"method": "r²SCAN", "program": "our DFT code", "energy_above_hull_meV_per_atom": 0, "magnetic_order_without_4f_moments": "antiferromagnetic"}, "notes_on_the_results": {"notes": ["Within 1.5 eV of the Fermi level the density of states, per eV and atom and averaged over about 0.1 eV, is highest (0.54) at +1.40 eV. Within 1.5 eV of the Fermi level it is lowest (0.16) at −0.55 eV."]}, "run_times": {"this_property": ["Our DFT code, r²SCAN single point with density of states (48 atoms, 120 k-points, 798-point k-mesh for the density of states, spin-polarised): 9.6 min on 16 vCPUs (Intel Xeon)."]}}